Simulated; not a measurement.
{"formula": "LiU3O8", "space_group": "Amm2", "property": "effective masses", "method": {"name": "r²SCAN+U without spin–orbit coupling or phonons, as the bare bands' conductivity masses, averaged over each edge's carriers at 300 K", "program": "The DFT code and BoltzTraP2 26.3.1"}, "notes": ["A carrier's mass is the harmonic mean over directions.", "The distance to the next band is the least at one k-point, among the states within 0.1 eV of the edge.", "The moments are held in their order, which a real crystal may have lost at 300 K. Another order, even of nearly the same energy, can halve or double a heavy mass.", "Values are capped at 50 mₑ. A heavier mass is only rough, and the interpolation's noise can make it far too light.", "These masses can depend strongly on the U, and with the same U two codes differed by a quarter in one of our tests. Real carriers in such a crystal may hop as small polarons, which are left out.", "In reality an actinide's 5f bands are much changed by spin–orbit coupling and by correlation, which are left out, so the figures for any edge that is made of them are only a rough guide.", "The remaining notes are on the crystal's structure and ground state.", "The ground state's moments on uranium are the spins alone, without the orbital moments that spin–orbit coupling brings. The real moments on uranium, and their order, may be quite different, or they may vanish.", "In our tests on UO₂, CeO₂ and CeF₃, the gap in r²SCAN+U was about 1 to 3 eV too narrow (against the measured gaps in Chen and Kaltsoyannis, J. Phys. Chem. C 126, 11426, 2022; Lukens et al., Chemical Science, 2023; and Itoh et al., Journal of Luminescence, 2009).", "With spin–orbit coupling a gap in r²SCAN+U is usually too narrow, so it needn't be nearer the real one than the gap without.", "r²SCAN+U can choose the wrong magnetic order, or give one to a crystal that really has none."], "caution": "Some of these results are doubtful; see the notes after them.", "values": {"electron_mass_mₑ": 17, "electron_masses_by_direction_mₑ": {"along b": 8.2, "along c": 34, "along a": 44}, "electron_density_of_states_mass_mₑ": 23, "effective_density_of_conduction_states_at_300_K_per_cm3": 2.8e+21, "distance_to_the_next_conduction_band_of_its_spin_eV": 0.0, "hole_mass_mₑ": 21, "hole_masses_by_direction_mₑ": {"along c": 7.4, "along a": "over 50", "along b": "over 50"}, "hole_density_of_states_mass_mₑ": 19, "effective_density_of_valence_states_at_300_K_per_cm3": 2e+21, "distance_to_the_next_valence_band_of_its_spin_eV": 0.0}, "structure": {"cell": {"a": 4.208, "b": 11.951, "c": 6.843}, "sites": [["Li", "2a", 0, 0, 0], ["U", "2b", 0.5, 0, 0.3531], ["U", "4e", 0.5, 0.1786, 0.8751], ["O", "2a", 0, 0, 0.3031], ["O", "2b", 0.5, 0, 0.961], ["O", "4d", 0, 0.1587, 0.888], ["O", "4e", 0.5, 0.1261, 0.5761], ["O", "4e", 0.5, 0.1673, 0.2026]], "relaxed_in": "r²SCAN+U (U = 1 eV on uranium)", "starting_structure": "a calculated one from the Materials Project"}, "ground_state": {"method": "r²SCAN+U", "program": "dft", "energy_above_hull_meV_per_atom": 2, "magnetic_order": "antiferromagnetic"}, "notes_on_the_results": {"notes": ["Holes: 7.38 mₑ along c, 280 along a and 450 along b, with a harmonic mean of 21.2. Their density-of-states mass, with all bands and valleys, is 18.6 mₑ. At the edge's own wavevector, the next band of its spin lies 0.07 eV lower. Among the states within 0.1 eV of the edge, that vertical distance falls to zero.", "HSE06 puts a band edge in another valley, so the masses may differ from these.", "The magnetic cell is twice as large as the crystal's primitive cell. That folds the bands, so the next band can be the same one, brought from another wavevector."], "on_the_method": {"known_error": "We have no test on magnets or on bands as narrow as its electrons' and holes', whose masses depend strongly on the functional and the U, and whose real carriers often hop as small polarons."}}, "run_times": {"this_property": ["r²SCAN+U single point with band energies, 6 runs (24 atoms, 144 k-points, spin-polarised): from 79 s (bands at 1 k-point) to 20 min (bands at 320 k-points) on 16 vCPUs, summing to 35 min.", "BoltzTraP2, band interpolation and Boltzmann transport (24 atoms, 32 bands, 256 irreducible k-points): 10 s on 4 vCPUs (AMD EPYC).", "Together these used 9.5 vCPU-hours."]}}